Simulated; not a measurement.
{"material": "amorphous La₀.₆Si₀.₄O₁.₀₃N₀.₄₄ on GaN", "family": "amorphous insulators on GaN and silicon carbide", "design": {"channel": "GaN", "host": "La", "guest": "Si", "share": 0.4, "nitrogen": 0.3}, "what": "one periodic stack of amorphous La₀.₆Si₀.₄O₁.₀₃N₀.₄₄ and GaN(0001), with two interfaces", "formula": "Ga120La27H18N143O51Si18", "method": "Quenched from the melt with the learned potential PET-MAD, and partly relaxed in r²SCAN with the channel's inner planes held. The barriers use this stack's line-up, HSE06 edges for the channel, and dielectric-dependent PBE0 edges for the vibrating glass. The channel is two mirrored halves, whose backs are capped with hydrogen and face each other across a gap.", "check_against_measurements": {"summary": "Barriers for holes were compared with 18 photoemission values from three groups, mostly of simple oxides on GaN. A change of insulator within one group's values was 0.63 eV off, against 1.03 eV for predicting no change, but among the metal oxides alone it was hardly better than predicting no change. Barriers for electrons failed the same check (1.6 eV off, no better than no change), and oxynitrides, the interface's own dipole and the other properties are unchecked.", "properties": {"barrier for holes": {"bar": "missed, with an error in a change of 0.63 eV, where 0.5 was allowed and predicting no change gives 1.03", "least_change_taken_as_resolved": "0.65 eV"}}, "failed": {"barrier for electrons": "an error in a change of 1.63 eV, against a bar of 0.50 and 1.60 for predicting no change"}}, "known_limit": "Against 12 measured cases on GaN and SiC, ten of this method's conduction edges were within about 0.8 eV, as often high as low. MgO's was about 3 eV too low, and that of an oxide of Al and Ti 1.5 eV too high. So a change in the barrier for electrons between insulators was no better than predicting none.", "caveats": ["By our own rule, a cell is partly crystallised if its cations' strongest Bragg peak is over half a perfect crystal's. Glassy ones have 0.15 to 0.4 of it, and some lie between.", "The hybrid's gaps of these glasses can miss those of real films by about 2 eV either way. Silica's is 9.9 eV against a measured 8.9 (Afanas'ev and Stesmans, 2000), and MgO's barriers on GaN are 2.3 eV for holes and 0.1 for electrons, against a measured 1.2 and 2.8 (Supardan and colleagues, 2019)."], "against_photoemission": "This very pair wasn't compared. In the check's La₂O₃ on GaN, the barrier for holes is 0.97 eV below one group's measured value. Nitrogen moves the valence edge, and this design may miss by another amount.", "quench_ps": 13.8, "partly_crystallised": false, "strongest_bragg_peak_of_the_cations": 0.217, "barriers_ev": {"electrons": 1.893, "holes": -0.635}, "r2scan_gap_at_one_k_point_ev": 0.926, "largest_force_left_ev_angstrom": 0.256, "structure_from_learned_potential": {"lattice_angstrom": [[9.567, 5.524, 0.0], [-9.567, 5.524, 0.0], [0.0, 0.0, 47.752]], "sites_fractional": [["Ga", 0.0075, 0.503, 0.5803], ["Ga", 0.1655, 0.8331, 0.588], ["Ga", 0.0116, 0.0014, 0.5896], ["Ga", 0.1652, 0.3349, 0.5869], ["Ga", 0.3486, 0.6801, 0.5899], ["Ga", 0.3377, 0.1721, 0.5858], ["Ga", 0.5037, 0.5078, 0.5868], ["Ga", 0.6762, 0.8391, 0.5858], ["Ga", 0.5017, 0.0015, 0.5856], ["Ga", 0.6697, 0.3368, 0.5796], ["Ga", 0.8356, 0.6691, 0.5889], ["Ga", 0.8326, 0.1728, 0.5892], ["N", 0.1764, 0.6705, 0.575], ["N", 0.3329, 0.0006, 0.5745], ["N", 0.1702, 0.1712, 0.5737], ["N", 0.3344, 0.5059, 0.5753], ["N", 0.5068, 0.8378, 0.5727], ["N", 0.5051, 0.3413, 0.5735], ["N", 0.6714, 0.6693, 0.5729], ["N", 0.8451, 0.0102, 0.5756], ["N", 0.6675, 0.1694, 0.5729], ["N", 0.8395, 0.5038, 0.5741], ["N", 0.9999, 0.8321, 0.5739], ["N", 0.9985, 0.3334, 0.5729], ["Ga", 0.1708, 0.6696, 0.5327], ["Ga", 0.3329, 0.9997, 0.5331], ["Ga", 0.1658, 0.1664, 0.5331], ["Ga", 0.3332, 0.5013, 0.5337], ["Ga", 0.5007, 0.8328, 0.5325], ["Ga", 0.4986, 0.3345, 0.5319], ["Ga", 0.6674, 0.6672, 0.5328], ["Ga", 0.8359, 0.0016, 0.534], ["Ga", 0.6672, 0.165, 0.5319], ["Ga", 0.8345, 0.5028, 0.5316], ["Ga", 0.9996, 0.8337, 0.5334], ["Ga", 0.9995, 0.3311, 0.5321], ["N", 0.0, 0.5, 0.5198], ["N", 0.1667, 0.8333, 0.5198], ["N", 0.0, 0.0, 0.5198], ["N", 0.1667, 0.3333, 0.5198], ["N", 0.3333, 0.6667, 0.5198], ["N", 0.3333, 0.1667, 0.5198], ["N", 0.5, 0.5, 0.5198], ["N", 0.6667, 0.8333, 0.5198], ["N", 0.5, 0.0, 0.5198], ["N", 0.6667, 0.3333, 0.5198], ["N", 0.8333, 0.6667, 0.5198], ["N", 0.8333, 0.1667, 0.5198], ["Ga", 0.0, 0.5, 0.4788], ["Ga", 0.1667, 0.8333, 0.4788], ["Ga", 0.0, 0.0, 0.4788], ["Ga", 0.1667, 0.3333, 0.4788], ["Ga", 0.3333, 0.6667, 0.4788], ["Ga", 0.3333, 0.1667, 0.4788], ["Ga", 0.5, 0.5, 0.4788], ["Ga", 0.6667, 0.8333, 0.4788], ["Ga", 0.5, 0.0, 0.4788], ["Ga", 0.6667, 0.3333, 0.4788], ["Ga", 0.8333, 0.6667, 0.4788], ["Ga", 0.8333, 0.1667, 0.4788], ["N", 0.1667, 0.6667, 0.4654], ["N", 0.3333, 1.0, 0.4654], ["N", 0.1667, 0.1667, 0.4654], ["N", 0.3333, 0.5, 0.4654], ["N", 0.5, 0.8333, 0.4654], ["N", 0.5, 0.3333, 0.4654], ["N", 0.6667, 0.6667, 0.4654], ["N", 0.8333, 1.0, 0.4654], ["N", 0.6667, 0.1667, 0.4654], ["N", 0.8333, 0.5, 0.4654], ["N", 0.0, 0.8333, 0.4654], ["N", 1.0, 0.3333, 0.4654], ["Ga", 0.1667, 0.6667, 0.4244], ["Ga", 0.3333, 1.0, 0.4244], ["Ga", 0.1667, 0.1667, 0.4244], ["Ga", 0.3333, 0.5, 0.4244], ["Ga", 0.5, 0.8333, 0.4244], ["Ga", 0.5, 0.3333, 0.4244], ["Ga", 0.6667, 0.6667, 0.4244], ["Ga", 0.8333, 1.0, 0.4244], ["Ga", 0.6667, 0.1667, 0.4244], ["Ga", 0.8333, 0.5, 0.4244], ["Ga", 0.0, 0.8333, 0.4244], ["Ga", 1.0, 0.3333, 0.4244], ["N", 0.0, 0.5, 0.411], ["N", 0.1667, 0.8333, 0.411], ["N", 0.0, 0.0, 0.411], ["N", 0.1667, 0.3333, 0.411], ["N", 0.3333, 0.6667, 0.411], ["N", 0.3333, 0.1667, 0.411], ["N", 0.5, 0.5, 0.411], ["N", 0.6667, 0.8333, 0.411], ["N", 0.5, 0.0, 0.411], ["N", 0.6667, 0.3333, 0.411], ["N", 0.8333, 0.6667, 0.411], ["N", 0.8333, 0.1667, 0.411], ["Ga", 0.0, 0.5, 0.37], ["Ga", 0.1667, 0.8333, 0.37], ["Ga", 0.0, 0.0, 0.37], ["Ga", 0.1667, 0.3333, 0.37], ["Ga", 0.3333, 0.6667, 0.37], ["Ga", 0.3333, 0.1667, 0.37], ["Ga", 0.5, 0.5, 0.37], ["Ga", 0.6667, 0.8333, 0.37], ["Ga", 0.5, 0.0, 0.37], ["Ga", 0.6667, 0.3333, 0.37], ["Ga", 0.8333, 0.6667, 0.37], ["Ga", 0.8333, 0.1667, 0.37], ["N", 0.1667, 0.6667, 0.3566], ["N", 0.3333, 1.0, 0.3566], ["N", 0.1667, 0.1667, 0.3566], ["N", 0.3333, 0.5, 0.3566], ["N", 0.5, 0.8333, 0.3566], ["N", 0.5, 0.3333, 0.3566], ["N", 0.6667, 0.6667, 0.3566], ["N", 0.8333, 1.0, 0.3566], ["N", 0.6667, 0.1667, 0.3566], ["N", 0.8333, 0.5, 0.3566], ["N", 0.0, 0.8333, 0.3566], ["N", 1.0, 0.3333, 0.3566], ["H", 0.3333, 1.0, 0.3352], ["H", 0.1667, 0.1667, 0.3352], ["H", 0.3333, 0.5, 0.3352], ["H", 0.5, 0.8333, 0.3352], ["H", 0.6667, 0.6667, 0.3352], ["H", 0.6667, 0.1667, 0.3352], ["H", 0.8333, 0.5, 0.3352], ["H", 0.0, 0.8333, 0.3352], ["H", 1.0, 0.3333, 0.3352], ["Ga", 0.9944, 0.4908, 0.9981], ["Ga", 0.1554, 0.8166, 0.9967], ["Ga", 0.0048, 0.999, 0.997], ["Ga", 0.1633, 0.3317, 0.0013], ["Ga", 0.3263, 0.6598, 0.0017], ["Ga", 0.3305, 0.1657, 0.004], ["Ga", 0.4943, 0.4953, 0.0015], ["Ga", 0.672, 0.8281, 0.0004], ["Ga", 0.4976, 0.0034, 0.9987], ["Ga", 0.6626, 0.3361, 0.0007], ["Ga", 0.8313, 0.6573, 0.995], ["Ga", 0.837, 0.1606, 0.0044], ["N", 0.1603, 0.6593, 0.0137], ["N", 0.3256, 0.9917, 0.0117], ["N", 0.1619, 0.1635, 0.0144], ["N", 0.3302, 0.4965, 0.0147], ["N", 0.5013, 0.8339, 0.011], ["N", 0.4972, 0.3314, 0.0152], ["N", 0.6665, 0.6586, 0.0122], ["N", 0.8361, 0.9922, 0.014], ["N", 0.6668, 0.1659, 0.0123], ["N", 0.8319, 0.4982, 0.0131], ["N", 0.995, 0.8281, 0.011], ["N", 0.9996, 0.3319, 0.0148], ["Ga", 0.165, 0.6659, 0.0542], ["Ga", 0.3314, 0.9972, 0.0539], ["Ga", 0.1646, 0.1657, 0.0549], ["Ga", 0.3329, 0.4993, 0.0552], ["Ga", 0.5006, 0.8337, 0.0537], ["Ga", 0.5004, 0.3338, 0.0555], ["Ga", 0.668, 0.6652, 0.0538], ["Ga", 0.8345, 0.9981, 0.0548], ["Ga", 0.6662, 0.1669, 0.0543], ["Ga", 0.8341, 0.5011, 0.0538], ["Ga", 0.999, 0.8324, 0.0527], ["Ga", 0.001, 0.3351, 0.0551], ["N", 0.0, 0.5, 0.0678], ["N", 0.1667, 0.8333, 0.0678], ["N", 0.0, 0.0, 0.0678], ["N", 0.1667, 0.3333, 0.0678], ["N", 0.3333, 0.6667, 0.0678], ["N", 0.3333, 0.1667, 0.0678], ["N", 0.5, 0.5, 0.0678], ["N", 0.6667, 0.8333, 0.0678], ["N", 0.5, 0.0, 0.0678], ["N", 0.6667, 0.3333, 0.0678], ["N", 0.8333, 0.6667, 0.0678], ["N", 0.8333, 0.1667, 0.0678], ["Ga", 0.0, 0.5, 0.1088], ["Ga", 0.1667, 0.8333, 0.1088], ["Ga", 0.0, 0.0, 0.1088], ["Ga", 0.1667, 0.3333, 0.1088], ["Ga", 0.3333, 0.6667, 0.1088], ["Ga", 0.3333, 0.1667, 0.1088], ["Ga", 0.5, 0.5, 0.1088], ["Ga", 0.6667, 0.8333, 0.1088], ["Ga", 0.5, 0.0, 0.1088], ["Ga", 0.6667, 0.3333, 0.1088], ["Ga", 0.8333, 0.6667, 0.1088], ["Ga", 0.8333, 0.1667, 0.1088], ["N", 0.1667, 0.6667, 0.1222], ["N", 0.3333, 1.0, 0.1222], ["N", 0.1667, 0.1667, 0.1222], ["N", 0.3333, 0.5, 0.1222], ["N", 0.5, 0.8333, 0.1222], ["N", 0.5, 0.3333, 0.1222], ["N", 0.6667, 0.6667, 0.1222], ["N", 0.8333, 1.0, 0.1222], ["N", 0.6667, 0.1667, 0.1222], ["N", 0.8333, 0.5, 0.1222], ["N", 0.0, 0.8333, 0.1222], ["N", 1.0, 0.3333, 0.1222], ["Ga", 0.1667, 0.6667, 0.1632], ["Ga", 0.3333, 1.0, 0.1632], ["Ga", 0.1667, 0.1667, 0.1632], ["Ga", 0.3333, 0.5, 0.1632], ["Ga", 0.5, 0.8333, 0.1632], ["Ga", 0.5, 0.3333, 0.1632], ["Ga", 0.6667, 0.6667, 0.1632], ["Ga", 0.8333, 1.0, 0.1632], ["Ga", 0.6667, 0.1667, 0.1632], ["Ga", 0.8333, 0.5, 0.1632], ["Ga", 0.0, 0.8333, 0.1632], ["Ga", 1.0, 0.3333, 0.1632], ["N", 0.0, 0.5, 0.1766], ["N", 0.1667, 0.8333, 0.1766], ["N", 0.0, 0.0, 0.1766], ["N", 0.1667, 0.3333, 0.1766], ["N", 0.3333, 0.6667, 0.1766], ["N", 0.3333, 0.1667, 0.1766], ["N", 0.5, 0.5, 0.1766], ["N", 0.6667, 0.8333, 0.1766], ["N", 0.5, 0.0, 0.1766], ["N", 0.6667, 0.3333, 0.1766], ["N", 0.8333, 0.6667, 0.1766], ["N", 0.8333, 0.1667, 0.1766], ["Ga", 0.0, 0.5, 0.2176], ["Ga", 0.1667, 0.8333, 0.2176], ["Ga", 0.0, 0.0, 0.2176], ["Ga", 0.1667, 0.3333, 0.2176], ["Ga", 0.3333, 0.6667, 0.2176], ["Ga", 0.3333, 0.1667, 0.2176], ["Ga", 0.5, 0.5, 0.2176], ["Ga", 0.6667, 0.8333, 0.2176], ["Ga", 0.5, 0.0, 0.2176], ["Ga", 0.6667, 0.3333, 0.2176], ["Ga", 0.8333, 0.6667, 0.2176], ["Ga", 0.8333, 0.1667, 0.2176], ["N", 0.1667, 0.6667, 0.231], ["N", 0.3333, 1.0, 0.231], ["N", 0.1667, 0.1667, 0.231], ["N", 0.3333, 0.5, 0.231], ["N", 0.5, 0.8333, 0.231], ["N", 0.5, 0.3333, 0.231], ["N", 0.6667, 0.6667, 0.231], ["N", 0.8333, 1.0, 0.231], ["N", 0.6667, 0.1667, 0.231], ["N", 0.8333, 0.5, 0.231], ["N", 0.0, 0.8333, 0.231], ["N", 1.0, 0.3333, 0.231], ["H", 0.3333, 1.0, 0.2523], ["H", 0.1667, 0.1667, 0.2523], ["H", 0.3333, 0.5, 0.2523], ["H", 0.5, 0.8333, 0.2523], ["H", 0.6667, 0.6667, 0.2523], ["H", 0.6667, 0.1667, 0.2523], ["H", 0.8333, 0.5, 0.2523], ["H", 0.0, 0.8333, 0.2523], ["H", 1.0, 0.3333, 0.2523], ["O", 0.1354, 0.3393, 0.6242], ["N", 0.7891, 0.6419, 0.6266], ["Si", 0.4327, 0.7993, 0.816], ["La", 0.4692, 0.2399, 0.7931], ["O", 0.2245, 0.1444, 0.7791], ["La", 0.7245, 0.1237, 0.8184], ["N", 0.8394, 0.6403, 0.9533], ["N", 0.9794, 0.4774, 0.9585], ["La", 0.1239, 0.2369, 0.8165], ["O", 0.958, 0.0108, 0.7847], ["O", 0.3809, 0.3738, 0.8198], ["N", 0.721, 0.6647, 0.7397], ["La", 0.6124, 0.468, 0.9256], ["O", 0.9642, 0.5696, 0.8397], ["La", 0.1925, 0.0806, 0.7112], ["O", 0.6736, 0.219, 0.719], ["La", 0.1167, 0.8284, 0.8492], ["O", 0.3923, 0.4756, 0.7708], ["La", 0.5056, 0.8285, 0.9423], ["O", 0.687, 0.2027, 0.7729], ["La", 0.3433, 0.8681, 0.6781], ["O", 0.6404, 0.3391, 0.9624], ["N", 0.6322, 0.3934, 0.7533], ["O", 0.1298, 0.786, 0.625], ["O", 0.3941, 0.7263, 0.6295], ["N", 0.1336, 0.7847, 0.9564], ["O", 0.7789, 0.9244, 0.8301], ["La", 0.7244, 0.8328, 0.7836], ["N", 0.0681, 0.0018, 0.628], ["O", 0.4937, 0.0219, 0.9588], ["N", 0.0247, 0.0293, 0.9551], ["N", 0.595, 0.9402, 0.6712], ["Si", 0.7365, 0.3211, 0.7475], ["O", 0.9527, 0.3185, 0.8192], ["Si", 0.3417, 0.6236, 0.7128], ["La", 0.5642, 0.7442, 0.8694], ["La", 0.1791, 0.5205, 0.9292], ["O", 0.4139, 0.5373, 0.7002], ["O", 0.3289, 0.1925, 0.9652], ["O", 0.3638, 0.0092, 0.7133], ["La", 0.957, 0.1329, 0.6531], ["O", 0.6859, 0.814, 0.9613], ["Si", 0.461, 0.5242, 0.8038], ["N", 0.9794, 0.7517, 0.673], ["O", 0.8807, 0.7673, 0.8481], ["O", 0.5461, 0.8951, 0.7907], ["La", 0.9395, 0.2152, 0.7312], ["La", 0.2781, 0.9973, 0.9378], ["O", 0.4529, 0.4676, 0.9625], ["La", 0.5788, 0.4724, 0.7096], ["Si", 0.2449, 0.4091, 0.7539], ["Si", 0.8178, 0.6274, 0.6626], ["O", 0.1082, 0.3489, 0.7735], ["N", 0.5991, 0.2457, 0.833], ["La", 0.1516, 0.1648, 0.8871], ["La", 0.7489, 0.2453, 0.9407], ["O", 0.4984, 0.9004, 0.8442], ["N", 0.9668, 0.1995, 0.9145], ["La", 0.8561, 0.839, 0.9317], ["Si", 0.2376, 0.8491, 0.7848], ["O", 0.3686, 0.0005, 0.777], ["La", 0.9787, 0.6697, 0.7302], ["Si", 0.8984, 0.9248, 0.851], ["O", 0.6737, 0.0071, 0.9118], ["Si", 0.2337, 0.1232, 0.6445], ["Si", 0.0056, 0.1722, 0.9487], ["La", 0.5246, 0.9931, 0.7445], ["N", 0.9107, 0.4251, 0.7437], ["O", 0.1702, 0.7414, 0.7586], ["O", 0.8213, 0.2019, 0.6264], ["Si", 0.8215, 0.081, 0.8935], ["N", 0.2643, 0.7634, 0.8111], ["O", 0.4585, 0.7814, 0.7198], ["O", 0.223, 0.2337, 0.6659], ["N", 0.6317, 0.5656, 0.7981], ["Si", 0.6576, 0.6741, 0.6372], ["O", 0.0607, 0.9184, 0.7455], ["La", 0.5375, 0.1185, 0.8738], ["O", 0.6388, 0.5873, 0.8821], ["O", 0.3427, 0.3154, 0.9186], ["Si", 0.3166, 0.322, 0.952], ["O", 0.3623, 0.2071, 0.6232], ["O", 0.528, 0.995, 0.623], ["O", 0.8751, 0.6112, 0.7771], ["O", 0.3999, 0.6886, 0.9035], ["O", 0.2435, 0.5419, 0.739], ["O", 0.7447, 0.9885, 0.7435], ["O", 0.911, 0.2617, 0.6842], ["O", 0.5061, 0.5414, 0.6254], ["Si", 0.0823, 0.8663, 0.6479], ["O", 0.2441, 0.6218, 0.6868], ["La", 0.3005, 0.4843, 0.6546], ["La", 0.0286, 0.5186, 0.7911], ["N", 0.2309, 0.9955, 0.6642], ["O", 0.1152, 0.8833, 0.7971], ["O", 0.1467, 0.3346, 0.8623], ["O", 0.3194, 0.6443, 0.9633], ["N", 0.7892, 0.1665, 0.8676], ["La", 0.9762, 0.3927, 0.8669], ["La", 0.7084, 0.2237, 0.6691], ["La", 0.7206, 0.8509, 0.7048], ["O", 0.0153, 0.6081, 0.9112], ["O", 0.9538, 0.0399, 0.698], ["O", 0.2692, 0.0026, 0.8885], ["N", 0.8528, 0.9471, 0.8843], ["N", 0.0723, 0.0337, 0.8451], ["N", 0.4578, 0.6589, 0.8196], ["La", 0.7296, 0.5187, 0.8447], ["O", 0.7608, 0.471, 0.6762], ["N", 0.674, 0.8307, 0.6255], ["Si", 0.5561, 0.8768, 0.6384], ["O", 0.6581, 0.314, 0.9017], ["Si", 0.7133, 0.5585, 0.7681], ["Si", 0.0878, 0.9901, 0.7765], ["Si", 0.9872, 0.6274, 0.9453], ["N", 0.6813, 0.6602, 0.672], ["N", 0.163, 0.3191, 0.9596], ["O", 0.2143, 0.2941, 0.7298], ["O", 0.8697, 0.1561, 0.9661]]}, "structure_after_r2scan": {"lattice_angstrom": [[9.567, 5.524, 0.0], [-9.567, 5.524, 0.0], [0.0, 0.0, 47.752]], "sites_fractional": [["Ga", 0.0075, 0.5024, 0.5815], ["Ga", 0.1653, 0.8335, 0.5888], ["Ga", 0.0115, 0.002, 0.5901], ["Ga", 0.1637, 0.3337, 0.5873], ["Ga", 0.3487, 0.6805, 0.5902], ["Ga", 0.3368, 0.1728, 0.5868], ["Ga", 0.5037, 0.5081, 0.5878], ["Ga", 0.6759, 0.8393, 0.5868], ["Ga", 0.5017, 0.0018, 0.5863], ["Ga", 0.6702, 0.337, 0.5808], ["Ga", 0.8354, 0.6696, 0.5895], ["Ga", 0.8324, 0.1734, 0.5897], ["N", 0.1759, 0.6708, 0.5752], ["N", 0.3329, 0.0018, 0.5749], ["N", 0.1702, 0.171, 0.5736], ["N", 0.3343, 0.5055, 0.5755], ["N", 0.5071, 0.8383, 0.5729], ["N", 0.5051, 0.3414, 0.5739], ["N", 0.6709, 0.6696, 0.5732], ["N", 0.8443, 0.01, 0.5758], ["N", 0.6668, 0.1695, 0.5729], ["N", 0.8398, 0.5043, 0.5742], ["N", 0.0003, 0.8326, 0.5741], ["N", 0.9978, 0.3334, 0.5727], ["Ga", 0.1706, 0.6695, 0.5332], ["Ga", 0.3328, 0.9999, 0.5337], ["Ga", 0.1658, 0.1664, 0.5334], ["Ga", 0.3333, 0.5013, 0.5341], ["Ga", 0.5009, 0.833, 0.5329], ["Ga", 0.4988, 0.3346, 0.5325], ["Ga", 0.6672, 0.6674, 0.5332], ["Ga", 0.8358, 0.0016, 0.5344], ["Ga", 0.667, 0.1651, 0.5323], ["Ga", 0.8347, 0.5027, 0.5321], ["Ga", 0.9996, 0.8338, 0.5338], ["Ga", 0.9994, 0.3313, 0.5324], ["N", 0.0, 0.5, 0.5198], ["N", 0.1667, 0.8333, 0.5198], ["N", 0.0, 0.0, 0.5198], ["N", 0.1667, 0.3333, 0.5198], ["N", 0.3333, 0.6667, 0.5198], ["N", 0.3333, 0.1667, 0.5198], ["N", 0.5, 0.5, 0.5198], ["N", 0.6667, 0.8333, 0.5198], ["N", 0.5, 0.0, 0.5198], ["N", 0.6667, 0.3333, 0.5198], ["N", 0.8333, 0.6667, 0.5198], ["N", 0.8333, 0.1667, 0.5198], ["Ga", 0.0, 0.5, 0.4788], ["Ga", 0.1667, 0.8333, 0.4788], ["Ga", 0.0, 0.0, 0.4788], ["Ga", 0.1667, 0.3333, 0.4788], ["Ga", 0.3333, 0.6667, 0.4788], ["Ga", 0.3333, 0.1667, 0.4788], ["Ga", 0.5, 0.5, 0.4788], ["Ga", 0.6667, 0.8333, 0.4788], ["Ga", 0.5, 0.0, 0.4788], ["Ga", 0.6667, 0.3333, 0.4788], ["Ga", 0.8333, 0.6667, 0.4788], ["Ga", 0.8333, 0.1667, 0.4788], ["N", 0.1667, 0.6667, 0.4654], ["N", 0.3333, 1.0, 0.4654], ["N", 0.1667, 0.1667, 0.4654], ["N", 0.3333, 0.5, 0.4654], ["N", 0.5, 0.8333, 0.4654], ["N", 0.5, 0.3333, 0.4654], ["N", 0.6667, 0.6667, 0.4654], ["N", 0.8333, 1.0, 0.4654], ["N", 0.6667, 0.1667, 0.4654], ["N", 0.8333, 0.5, 0.4654], ["N", 0.0, 0.8333, 0.4654], ["N", 1.0, 0.3333, 0.4654], ["Ga", 0.1667, 0.6667, 0.4244], ["Ga", 0.3333, 1.0, 0.4244], ["Ga", 0.1667, 0.1667, 0.4244], ["Ga", 0.3333, 0.5, 0.4244], ["Ga", 0.5, 0.8333, 0.4244], ["Ga", 0.5, 0.3333, 0.4244], ["Ga", 0.6667, 0.6667, 0.4244], ["Ga", 0.8333, 1.0, 0.4244], ["Ga", 0.6667, 0.1667, 0.4244], ["Ga", 0.8333, 0.5, 0.4244], ["Ga", 0.0, 0.8333, 0.4244], ["Ga", 1.0, 0.3333, 0.4244], ["N", 0.0, 0.5, 0.411], ["N", 0.1667, 0.8333, 0.411], ["N", 0.0, 0.0, 0.411], ["N", 0.1667, 0.3333, 0.411], ["N", 0.3333, 0.6667, 0.411], ["N", 0.3333, 0.1667, 0.411], ["N", 0.5, 0.5, 0.411], ["N", 0.6667, 0.8333, 0.411], ["N", 0.5, 0.0, 0.411], ["N", 0.6667, 0.3333, 0.411], ["N", 0.8333, 0.6667, 0.411], ["N", 0.8333, 0.1667, 0.411], ["Ga", 0.0, 0.5, 0.37], ["Ga", 0.1667, 0.8333, 0.37], ["Ga", 0.0, 0.0, 0.37], ["Ga", 0.1667, 0.3333, 0.37], ["Ga", 0.3333, 0.6667, 0.37], ["Ga", 0.3333, 0.1667, 0.37], ["Ga", 0.5, 0.5, 0.37], ["Ga", 0.6667, 0.8333, 0.37], ["Ga", 0.5, 0.0, 0.37], ["Ga", 0.6667, 0.3333, 0.37], ["Ga", 0.8333, 0.6667, 0.37], ["Ga", 0.8333, 0.1667, 0.37], ["N", 0.1667, 0.6667, 0.3566], ["N", 0.3333, 1.0, 0.3566], ["N", 0.1667, 0.1667, 0.3566], ["N", 0.3333, 0.5, 0.3566], ["N", 0.5, 0.8333, 0.3566], ["N", 0.5, 0.3333, 0.3566], ["N", 0.6667, 0.6667, 0.3566], ["N", 0.8333, 1.0, 0.3566], ["N", 0.6667, 0.1667, 0.3566], ["N", 0.8333, 0.5, 0.3566], ["N", 0.0, 0.8333, 0.3566], ["N", 1.0, 0.3333, 0.3566], ["H", 0.3333, 1.0, 0.3352], ["H", 0.1667, 0.1667, 0.3352], ["H", 0.3333, 0.5, 0.3352], ["H", 0.5, 0.8333, 0.3352], ["H", 0.6667, 0.6667, 0.3352], ["H", 0.6667, 0.1667, 0.3352], ["H", 0.8333, 0.5, 0.3352], ["H", 0.0, 0.8333, 0.3352], ["H", 1.0, 0.3333, 0.3352], ["Ga", 0.9962, 0.493, 0.9991], ["Ga", 0.1542, 0.8201, 0.9968], ["Ga", 0.0019, 0.0011, 0.9972], ["Ga", 0.1614, 0.3323, 0.0017], ["Ga", 0.3274, 0.6624, 0.0013], ["Ga", 0.3288, 0.1654, 0.0041], ["Ga", 0.4924, 0.4948, 0.0023], ["Ga", 0.6726, 0.8277, 0.0003], ["Ga", 0.494, 0.0014, 0.9996], ["Ga", 0.6621, 0.3324, 0.9997], ["Ga", 0.8298, 0.6561, 0.9954], ["Ga", 0.8325, 0.1624, 0.0035], ["N", 0.162, 0.6632, 0.0138], ["N", 0.3231, 0.9924, 0.0127], ["N", 0.1612, 0.1647, 0.0148], ["N", 0.3285, 0.4977, 0.015], ["N", 0.5024, 0.8337, 0.0117], ["N", 0.4976, 0.331, 0.015], ["N", 0.6653, 0.658, 0.0126], ["N", 0.8339, 0.995, 0.0139], ["N", 0.6634, 0.1644, 0.0131], ["N", 0.8303, 0.4962, 0.0133], ["N", 0.9926, 0.8293, 0.0114], ["N", 0.9974, 0.3311, 0.0151], ["Ga", 0.1654, 0.6666, 0.0541], ["Ga", 0.3308, 0.9973, 0.054], ["Ga", 0.1645, 0.1658, 0.0549], ["Ga", 0.3324, 0.4997, 0.0551], ["Ga", 0.5009, 0.8337, 0.0536], ["Ga", 0.5008, 0.3335, 0.0551], ["Ga", 0.6681, 0.6655, 0.0538], ["Ga", 0.8344, 0.9989, 0.0544], ["Ga", 0.6659, 0.1669, 0.0542], ["Ga", 0.8333, 0.5005, 0.0536], ["Ga", 0.9986, 0.8327, 0.0526], ["Ga", 0.0004, 0.3346, 0.0551], ["N", 0.0, 0.5, 0.0678], ["N", 0.1667, 0.8333, 0.0678], ["N", 0.0, 0.0, 0.0678], ["N", 0.1667, 0.3333, 0.0678], ["N", 0.3333, 0.6667, 0.0678], ["N", 0.3333, 0.1667, 0.0678], ["N", 0.5, 0.5, 0.0678], ["N", 0.6667, 0.8333, 0.0678], ["N", 0.5, 0.0, 0.0678], ["N", 0.6667, 0.3333, 0.0678], ["N", 0.8333, 0.6667, 0.0678], ["N", 0.8333, 0.1667, 0.0678], ["Ga", 0.0, 0.5, 0.1088], ["Ga", 0.1667, 0.8333, 0.1088], ["Ga", 0.0, 0.0, 0.1088], ["Ga", 0.1667, 0.3333, 0.1088], ["Ga", 0.3333, 0.6667, 0.1088], ["Ga", 0.3333, 0.1667, 0.1088], ["Ga", 0.5, 0.5, 0.1088], ["Ga", 0.6667, 0.8333, 0.1088], ["Ga", 0.5, 0.0, 0.1088], ["Ga", 0.6667, 0.3333, 0.1088], ["Ga", 0.8333, 0.6667, 0.1088], ["Ga", 0.8333, 0.1667, 0.1088], ["N", 0.1667, 0.6667, 0.1222], ["N", 0.3333, 1.0, 0.1222], ["N", 0.1667, 0.1667, 0.1222], ["N", 0.3333, 0.5, 0.1222], ["N", 0.5, 0.8333, 0.1222], ["N", 0.5, 0.3333, 0.1222], ["N", 0.6667, 0.6667, 0.1222], ["N", 0.8333, 1.0, 0.1222], ["N", 0.6667, 0.1667, 0.1222], ["N", 0.8333, 0.5, 0.1222], ["N", 0.0, 0.8333, 0.1222], ["N", 1.0, 0.3333, 0.1222], ["Ga", 0.1667, 0.6667, 0.1632], ["Ga", 0.3333, 1.0, 0.1632], ["Ga", 0.1667, 0.1667, 0.1632], ["Ga", 0.3333, 0.5, 0.1632], ["Ga", 0.5, 0.8333, 0.1632], ["Ga", 0.5, 0.3333, 0.1632], ["Ga", 0.6667, 0.6667, 0.1632], ["Ga", 0.8333, 1.0, 0.1632], ["Ga", 0.6667, 0.1667, 0.1632], ["Ga", 0.8333, 0.5, 0.1632], ["Ga", 0.0, 0.8333, 0.1632], ["Ga", 1.0, 0.3333, 0.1632], ["N", 0.0, 0.5, 0.1766], ["N", 0.1667, 0.8333, 0.1766], ["N", 0.0, 0.0, 0.1766], ["N", 0.1667, 0.3333, 0.1766], ["N", 0.3333, 0.6667, 0.1766], ["N", 0.3333, 0.1667, 0.1766], ["N", 0.5, 0.5, 0.1766], ["N", 0.6667, 0.8333, 0.1766], ["N", 0.5, 0.0, 0.1766], ["N", 0.6667, 0.3333, 0.1766], ["N", 0.8333, 0.6667, 0.1766], ["N", 0.8333, 0.1667, 0.1766], ["Ga", 0.0, 0.5, 0.2176], ["Ga", 0.1667, 0.8333, 0.2176], ["Ga", 0.0, 0.0, 0.2176], ["Ga", 0.1667, 0.3333, 0.2176], ["Ga", 0.3333, 0.6667, 0.2176], ["Ga", 0.3333, 0.1667, 0.2176], ["Ga", 0.5, 0.5, 0.2176], ["Ga", 0.6667, 0.8333, 0.2176], ["Ga", 0.5, 0.0, 0.2176], ["Ga", 0.6667, 0.3333, 0.2176], ["Ga", 0.8333, 0.6667, 0.2176], ["Ga", 0.8333, 0.1667, 0.2176], ["N", 0.1667, 0.6667, 0.231], ["N", 0.3333, 1.0, 0.231], ["N", 0.1667, 0.1667, 0.231], ["N", 0.3333, 0.5, 0.231], ["N", 0.5, 0.8333, 0.231], ["N", 0.5, 0.3333, 0.231], ["N", 0.6667, 0.6667, 0.231], ["N", 0.8333, 1.0, 0.231], ["N", 0.6667, 0.1667, 0.231], ["N", 0.8333, 0.5, 0.231], ["N", 0.0, 0.8333, 0.231], ["N", 1.0, 0.3333, 0.231], ["H", 0.3333, 1.0, 0.2523], ["H", 0.1667, 0.1667, 0.2523], ["H", 0.3333, 0.5, 0.2523], ["H", 0.5, 0.8333, 0.2523], ["H", 0.6667, 0.6667, 0.2523], ["H", 0.6667, 0.1667, 0.2523], ["H", 0.8333, 0.5, 0.2523], ["H", 0.0, 0.8333, 0.2523], ["H", 1.0, 0.3333, 0.2523], ["O", 0.1261, 0.3344, 0.624], ["N", 0.7878, 0.6408, 0.6269], ["Si", 0.4251, 0.796, 0.8181], ["La", 0.4654, 0.2418, 0.7939], ["O", 0.2168, 0.1302, 0.7807], ["La", 0.7197, 0.1236, 0.8188], ["N", 0.8363, 0.6338, 0.9546], ["N", 0.9929, 0.4883, 0.96], ["La", 0.1201, 0.2312, 0.8142], ["O", 0.9477, 0.9935, 0.7871], ["O", 0.3788, 0.3692, 0.8242], ["N", 0.6929, 0.6581, 0.741], ["La", 0.6057, 0.4731, 0.9269], ["O", 0.9491, 0.5665, 0.8399], ["La", 0.1903, 0.0815, 0.7126], ["O", 0.6721, 0.2155, 0.7198], ["La", 0.1099, 0.8284, 0.8493], ["O", 0.3603, 0.4754, 0.778], ["La", 0.5203, 0.843, 0.942], ["O", 0.6796, 0.2023, 0.7737], ["La", 0.3365, 0.868, 0.6788], ["O", 0.643, 0.3259, 0.9615], ["N", 0.6225, 0.3905, 0.7538], ["O", 0.1307, 0.79, 0.6257], ["O", 0.391, 0.7256, 0.6295], ["N", 0.1275, 0.7929, 0.9566], ["O", 0.7704, 0.9245, 0.8325], ["La", 0.7119, 0.8247, 0.7853], ["N", 0.0643, 0.0034, 0.6286], ["O", 0.4737, 0.0061, 0.9609], ["N", 0.0111, 0.0317, 0.9567], ["N", 0.5856, 0.9353, 0.6722], ["Si", 0.7275, 0.3208, 0.7482], ["O", 0.9565, 0.3189, 0.8166], ["Si", 0.3301, 0.6194, 0.7119], ["La", 0.5671, 0.7555, 0.8702], ["La", 0.1916, 0.5291, 0.9287], ["O", 0.4219, 0.5605, 0.6963], ["O", 0.3209, 0.1881, 0.9655], ["O", 0.3508, 0.0032, 0.7148], ["La", 0.9412, 0.1191, 0.6548], ["O", 0.6915, 0.8121, 0.9615], ["Si", 0.4513, 0.5201, 0.808], ["N", 0.9813, 0.7543, 0.6737], ["O", 0.8721, 0.7668, 0.8517], ["O", 0.5369, 0.8896, 0.7926], ["La", 0.9113, 0.2045, 0.7311], ["La", 0.2837, 0.9992, 0.9368], ["O", 0.4465, 0.4621, 0.9641], ["La", 0.5602, 0.4625, 0.7102], ["Si", 0.2547, 0.3929, 0.7523], ["Si", 0.8195, 0.6294, 0.6631], ["O", 0.0987, 0.2896, 0.7637], ["N", 0.5955, 0.2459, 0.834], ["La", 0.1515, 0.1695, 0.8861], ["La", 0.7871, 0.2923, 0.9346], ["O", 0.4906, 0.9039, 0.8457], ["N", 0.9708, 0.2116, 0.9149], ["La", 0.8666, 0.8382, 0.9312], ["Si", 0.2315, 0.8398, 0.7862], ["O", 0.3624, 0.9933, 0.7798], ["La", 0.971, 0.6659, 0.7299], ["Si", 0.8934, 0.9261, 0.8524], ["O", 0.6773, 0.0303, 0.9124], ["Si", 0.2267, 0.1275, 0.6453], ["Si", 0.9999, 0.1771, 0.9489], ["La", 0.5133, 0.9892, 0.7463], ["N", 0.902, 0.4255, 0.7456], ["O", 0.1641, 0.7329, 0.7597], ["O", 0.8157, 0.203, 0.6264], ["Si", 0.825, 0.0917, 0.8939], ["N", 0.2549, 0.7547, 0.8132], ["O", 0.4358, 0.7756, 0.7221], ["O", 0.2127, 0.235, 0.6669], ["N", 0.6182, 0.5561, 0.7995], ["Si", 0.6568, 0.6743, 0.638], ["O", 0.054, 0.9125, 0.7458], ["La", 0.5361, 0.1241, 0.8743], ["O", 0.6378, 0.6029, 0.8872], ["O", 0.3372, 0.3176, 0.9194], ["Si", 0.3094, 0.3189, 0.9526], ["O", 0.3557, 0.2136, 0.624], ["O", 0.5244, 0.9948, 0.6236], ["O", 0.8631, 0.6171, 0.7763], ["O", 0.3983, 0.7023, 0.9049], ["O", 0.2337, 0.5108, 0.7357], ["O", 0.7282, 0.9781, 0.7452], ["O", 0.9056, 0.2639, 0.6835], ["O", 0.5041, 0.5425, 0.6261], ["Si", 0.0813, 0.8696, 0.6485], ["O", 0.2292, 0.6199, 0.6869], ["La", 0.2887, 0.4856, 0.6538], ["La", 0.0102, 0.5218, 0.7916], ["N", 0.2283, 0.0017, 0.6648], ["O", 0.1048, 0.8697, 0.7978], ["O", 0.1477, 0.3356, 0.8609], ["O", 0.3279, 0.6552, 0.9631], ["N", 0.7953, 0.1791, 0.8681], ["La", 0.9851, 0.3998, 0.8645], ["La", 0.7077, 0.233, 0.6692], ["La", 0.6965, 0.8364, 0.7065], ["O", 0.0076, 0.5997, 0.9123], ["O", 0.9406, 0.0388, 0.6994], ["O", 0.2667, 0.0039, 0.8882], ["N", 0.8537, 0.9557, 0.8862], ["N", 0.0666, 0.0326, 0.8456], ["N", 0.4571, 0.6599, 0.824], ["La", 0.7159, 0.5116, 0.849], ["O", 0.7657, 0.4738, 0.6771], ["N", 0.6725, 0.8319, 0.6264], ["Si", 0.5523, 0.8765, 0.6391], ["O", 0.659, 0.3413, 0.8977], ["Si", 0.6978, 0.5556, 0.7684], ["Si", 0.078, 0.9774, 0.7774], ["Si", 0.9892, 0.6306, 0.9462], ["N", 0.6849, 0.6617, 0.6724], ["N", 0.1593, 0.3207, 0.9607], ["O", 0.3171, 0.3213, 0.7312], ["O", 0.8632, 0.1692, 0.9653]]}, "definitions": "The barrier for holes is the channel's valence edge less the insulator's, and that for electrons is the insulator's conduction edge less the channel's. By our own rule, the glass's valence edge passes over one filled level for every 20 anions, which in oxides usually puts it 0.2 to 0.7 eV under the highest, and with nitrogen can put it further. Its conduction edge passes over up to as many empty levels that are spread over fewer than ten atoms.", "run_times": ["r²SCAN and HSE06 on the channel's crystal (4 atoms): 11 s on 16 vCPUs (Intel Xeon).", "melt, quench and vibrations of the glass with PET-MAD, 6 runs (99 atoms): 1,996 to 2,167 s each on 4 vCPUs (AMD EPYC).", "r²SCAN relaxation of the glass in the DFT code, 6 runs (99 atoms): 148 to 774 s each on 16 vCPUs (AMD EPYC, Intel Xeon).", "levels of the glass in the DFT code, once with HSE06 and twice with dielectric-dependent PBE0, 6 runs (99 atoms): 191 to 621 s each on 16 vCPUs (AMD EPYC, Intel Xeon).", "melt and quench of the insulator on the channel with PET-MAD, 10 runs (287 atoms): 774 to 1,277 s each on 16 vCPUs (Intel Xeon).", "r²SCAN relaxation of the stack in the DFT code, 10 runs (377 atoms): 603 to 2,594 s each on 16 vCPUs (AMD EPYC, Intel Xeon)."]}